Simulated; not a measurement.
{"formula": "VCo2Pt2", "space_group": "Cmcm", "property": "magnetocrystalline anisotropy and orbital moments", "method": {"name": "r²SCAN with spin–orbit coupling, in the projected form, by second variation, summed by tetrahedra", "program": "dft", "known_error": "On 20 ferromagnetic metals in our tests, given their measured structures and orders, it had the measured easy direction for 16 and the anisotropy constant within a factor of two for 10, but another order can reverse its sign. r²SCAN has no unique form for spins that can tilt. On 60 random magnets with small cells, in the DFT code but with smearing, older PAW data and coarser k-meshes, the spin–orbit part in its multicollinear form, which we trust less, differed from the projected form's by a median of 21%, and had the other sign for 6. In the projected form, second variation came within 10% of self-consistent runs for 56 of the 58 of those that had both."}, "notes": ["The anisotropy field is 2K/M, the magnetic hardness is √(K/μ₀M²), and the bound on the energy product is for a coercivity as large as that field.", "With so heavy an element, second variation can be a third off a self-consistent result.", "The anisotropy is for 0 K, and includes the dipolar energy. We haven't tested the orbital moments against measurements.", "The remaining notes are on the crystal's structure and ground state.", "r²SCAN puts the magnetic metals Cr, Fe and Co too low in energy beside many of their compounds, so one that has been made can seem unstable, most of all where that element is among its competing phases.", "r²SCAN can give a metal moments that are too large, or that the real one lacks, and can choose the wrong order."], "values": {"anisotropy_constant_MJ_per_m3": 7.85, "anisotropy_energy_meV_per_magnetic_atom": 1.1, "easy_axis": "c", "direction_is_clear_of_the_k_point_error": true, "anisotropy_field_T": 49, "magnetic_hardness_parameter": 7.87, "bound_on_the_energy_product_kJ_per_m3": 32, "spin_magnetisation_T": 0.4, "orbital_moments_μB": {"spins along c": {"V": 0.0, "Co1": 0.049, "Co2": 0.065, "Pt1": 0.038, "Pt2": 0.023}, "spins along a": {"V": 0.012, "Co1": 0.062, "Co2": 0.064, "Pt1": 0.041, "Pt2": 0.035}}}, "structure": {"cell": {"a": 3.784, "b": 18.505, "c": 3.768}, "sites": [["V", "4c", 0, 0.147, 0.25], ["Co", "4c", 0, 0.3543, 0.25], ["Co", "4c", 0, 0.553, 0.25], ["Pt", "4c", 0, 0.7491, 0.25], ["Pt", "4c", 0, 0.9475, 0.25]], "relaxed_in": "r²SCAN", "starting_structure": "a calculated one from the Alexandria database"}, "ground_state": {"method": "r²SCAN", "program": "dft", "energy_above_hull_meV_per_atom": 57, "magnetic_order": "ferrimagnetic"}, "notes_on_the_results": {"notes": ["In the calculated order, spins are parallel out to 2.55 Å, and opposed in all of the Co2–V pairs at 2.57 Å and in all of the Co1–V pairs at 2.67 Å. An element's sites are numbered as they come in the structure. The real crystal's pattern can be another.", "Spin–orbit coupling is added to the collinear state by second variation. In r²SCAN the spin moments within atomic spheres are V −1.26, Co1 1.89, Co2 1.81, Pt1 0.13, Pt2 0.11 μB. The magnetic atoms are taken to be those of V, Co1 and Co2.", "The easiest direction is c. Spins along a cost 1.08 meV per magnetic atom more, and along b, the hardest, 1.08. The barrier between the first two is K = 7.85 MJ/m³, to within about 0.27 from the k-points and how they are summed.", "In meV per magnetic atom, the energy along a less that along c is made of +0.99 from spin–orbit coupling in second variation with smearing, +0.07 from removing the smearing and +0.02 from the dipolar fields between the atoms (without a sample's shape). Half the change in each element's spin–orbit energy is V −0.03, Co +0.01, Pt +0.88. That splits what two elements cause together equally between them, and would add up to the first part if second order were exact.", "Orbital moments are means over a site's atoms, projected on orthogonalised (Löwdin) atomic orbitals, in second variation, and positive where parallel to the atom's spin.", "The dipolar part is summed over the spin density of the run without spin–orbit coupling. It leaves out each atom's field on itself, taking an atom to be all the points that lie nearest to it.", "In its projected form, r²SCAN sees the spin density only along the direction that is being tested, so a tilt of the spins away from that direction has no exchange field.", "The finest k-mesh has 2,592 points. The directions' energies are summed on it by tetrahedra, which have no smearing but converge more slowly with the k-mesh. The density, the spin and orbital moments and the elements' shares have a Gaussian smearing of 0.1 eV. The PAW data and the cutoff, of 627 eV, are the defaults of the DFT code."]}, "run_times": {"this_property": ["r²SCAN single point (10 atoms, 324 k-points, spin-polarised): 50 s on 8 vCPUs (Intel Xeon).", "NumPy and SciPy, dipolar sum over the spin density: 7 s on 8 vCPUs (Intel Xeon).", "r²SCAN single point with force-theorem magnetic anisotropy, continued from the converged state, 2 runs (10 atoms, 324 k-points, spin-polarised): 2.2 min and 7.0 min (2,592-point k-mesh for the non-self-consistent bands) on 8 vCPUs (Intel Xeon).", "Together these used 81 vCPU-minutes."]}}